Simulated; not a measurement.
{"formula": "YMnRu", "space_group": "Imma", "property": "Bader charges", "method": {"name": "r²SCAN, with Bader's analysis of the density", "program": "our DFT code", "known_error": "In our tests on over 100 crystals, our DFT code's and VASP's mean charges of an element differed by 0.01 e in the median, and by about 0.3 e at most, in perchlorates, where our DFT code's match a calculation with all the electrons."}, "notes": ["A Bader charge is not an oxidation state: in a salt it's usually smaller, and in an alloy it also counts how the atoms share the space.", "Our own script averages the atoms' charges, and gives any maximum of the density on a bond between two like atoms of a non-metal or metalloid to those atoms.", "Electrons between the atoms, as in an electride, count as an atom's unless the density has a maximum there.", "The remaining notes are on the crystal's structure and ground state.", "r²SCAN can give a metal moments that are too large, or that the real one lacks, and can choose the wrong order.", "r²SCAN's large moments on Mn made several metals' volumes over 5% too large in our tests."], "values": {"mean_charges_e": {"Y": 1.51, "Mn": -0.1, "Ru": -1.4}, "mean_basin_volumes_Å3": {"Y": 15.2, "Mn": 16.0, "Ru": 22.9}}, "structure": {"cell": {"a": 5.454, "b": 5.183, "c": 7.67}, "sites": [["Y", "4e", 0, 0.25, 0.624], ["Mn", "4a", 0, 0, 0], ["Ru", "4c", 0.25, 0.25, 0.25]], "relaxed_in": "r²SCAN", "starting_structure": "a calculated one from the Alexandria database"}, "ground_state": {"method": "r²SCAN", "program": "our DFT code", "energy_above_hull_meV_per_atom": 0, "magnetic_order": "antiferromagnetic"}, "run_times": {"this_property": ["Our DFT code, r²SCAN single point with Bader charges (6 atoms, 10×10×10 k-mesh, spin-polarised): 34 s on 16 vCPUs (AMD EPYC)."]}}